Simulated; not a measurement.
{"formula": "RbH2PO3", "space_group": "P2_1/c", "property": "point defect", "of": {"defect": "interstitial Rb"}, "method": {"name": "DD-RSH-CAM supercell at one k-point, with the atoms held where r²SCAN left them after a search in PBEsol, and corrected for its size", "program": "VASP 6.6.1, with our DFT code for the band gap and the permittivities, and pydefect 0.10.1 for the correction"}, "notes": ["Charges from +1 to −3 were calculated, in a supercell of 112 atoms whose images lie 11.5 Å apart. There, at one mean-value k-point, away from Γ, VASP relaxed twelve defect structures with PBEsol, and then, with r²SCAN, the best at each charge that the defect held. A relaxation stops, often at its first step in the second functional, once it is predicted to gain under 4 meV more in the first or 8 meV in the second, and that gain is counted. One that runs out of steps may have up to 50 meV left. The size correction (after Kumagai and Oba) uses a static permittivity of 4.7 to 5.6 by axis.", "Only its likeliest places were calculated, so a lower one may have been missed. Only the nearest neighbours are listed, so longer bonds may be left out.", "In our tests on nine oxides of Zn, Cd or main-group metals, DD-RSH-CAM's gap was always wider than the measured one, by 0.7 eV on average. So this gap may be too wide, and levels may lie nearer one edge or both than is given.", "The remaining notes are on the crystal's structure and ground state.", "The gap in r²SCAN is typically 20 to 30% too narrow, by our tests."], "caution": "Some of these results are doubtful; see the notes after them.", "structure": {"cell": {"a": 7.547, "b": 8.695, "c": 12.535, "beta": 102.59}, "sites": [["Rb", "4e", 0.0531, 0.0192, 0.2305], ["Rb", "4e", 0.3992, 0.2408, 0.4875], ["H", "4e", 0.1945, 0.5906, 0.0187], ["H", "4e", 0.2676, 0.5916, 0.5487], ["H", "4e", 0.2357, 0.1505, 0.6931], ["H", "4e", 0.3704, 0.6384, 0.2444], ["P", "4e", 0.0719, 0.715, 0.0027], ["P", "4e", 0.4738, 0.5022, 0.2529], ["O", "4e", -0.0008, 0.7368, 0.1036], ["O", "4e", 0.062, 0.1891, 0.604], ["O", "4e", 0.1943, 0.6436, 0.4815], ["O", "4e", 0.3297, 0.1291, 0.7612], ["O", "4e", 0.395, 0.0052, 0.1374], ["O", "4e", 0.4497, 0.5149, 0.847]], "relaxed_in": "r²SCAN", "starting_structure": "a measured one from the Crystallography Open Database"}, "values": {"host_band_gap_eV": 11.2, "stable_charges": [1], "further_charges_may_be_stable": true, "transition_levels": []}, "ground_state": {"method": "r²SCAN", "program": "our DFT code", "energy_above_hull_meV_per_atom": 4, "magnetic_order": "none"}, "notes_on_the_results": {"notes": ["VASP then ran DD-RSH-CAM on five of the defect's structures and on the perfect cell, with the atoms held. Those are the states that were stable in r²SCAN or might become so, and the hybrid hasn't tested any other charge. The valence-band top is the perfect cell's highest level, moved by r²SCAN's step from its k-point to the true top, and the gap of 11.2 eV is DD-RSH-CAM's by our DFT code. DD-RSH-CAM's share of exact exchange falls from 100% at short range to 44% at long range, which is the inverse of the crystal's electronic permittivity, and is half way between at 0.4 Å.", "The study in r²SCAN has these doubts. A charge more negative than 0 would be unusual for this defect, and isn't counted. Whether a charge more negative than +1 is stable isn't known, since that turns on an energy that this method can't give. The hybrid ran only on its structures, so a level beside a charge of −1 isn't settled here either.", "As the Fermi level rises through the gap, the defect's charge seems to go from +1 to −1, then −3. (+1/−1) isn't settled, and came out 7.95 eV above the valence-band top and 3.25 eV below the conduction-band bottom. It takes more than one electron at once (negative U), and there the charge 0 lies 0.85 eV higher. (−1/−3) isn't settled, and came out 9.40 eV above the valence-band top and 1.81 eV below the conduction-band bottom. It takes more than one electron at once (negative U), and there the charge −2 lies 0.61 eV higher.", "Counting from the valence-band top, the study from r²SCAN's energies, in HSE06's gap of 8.1 eV, has (+1/−1) at 5.54 eV; (−1/−3) at 7.11 eV. That puts (+1/−1) 2.56 eV and (−1/−3) 0.99 eV below HSE06's conduction-band bottom. Not all of that study's levels are settled.", "At a charge of +1, it has 2 H at 2.61 to 3.47 Å, 6 O at 2.77 to 3.18 Å, 3 P at 3.19 to 3.39 Å and 3 Rb at 3.42 to 3.51 Å, and one H atom has moved 1.3 Å away from it. At a charge of −1, it has 4 H at 2.62 to 3.56 Å, 7 O at 2.76 to 3.19 Å, 3 P at 3.22 to 3.39 Å and 3 Rb at 3.40 to 3.57 Å, and one H atom has moved 1.9 Å off its site. At a charge of −3, it has 4 H at 2.45 to 3.25 Å, 3 O at 2.82 to 2.96 Å, 4 P at 3.33 to 3.44 Å and 1 Rb at 3.46 Å, and 2 H atoms have moved 2.2 to 2.7 Å off their sites.", "At a charge of −1, DD-RSH-CAM leaves a force of 2.0 eV/Å, net of any in the perfect cell, on an atom, so that state might gain up to some tenths of an eV by relaxing.", "At a charge of −3 at least one starting structure didn't settle, or rearranged the whole cell, and is left out. At a charge of −1 or −3 the defect has more electrons than its kind usually holds. The extra electrons may be trapped on the host's atoms beside it, and no run shows whether they would be lower if trapped far away."], "on_the_method": {"known_error": "This sort of defect wasn't checked systematically, but donors' levels deeper than 0.1 eV were 0.4 eV from measured ones on average, and anion vacancies' 0.2 eV."}}, "run_times": {"this_property": ["Our DFT code, r²SCAN DFPT permittivity and Born charges with their ground state (56 atoms, 12 k-points, further k-points of its own for the field's response): 80 s on 16 vCPUs (Intel Xeon).", "Our DFT code, RPA@r²SCAN dielectric matrix at one q-point with its ground state (56 atoms, 1 k-point, 3,349 empty bands, 100 eV screening cutoff): 6.5 min on 16 vCPUs (Intel Xeon).", "Our DFT code, DD-RSH-CAM single point (56 atoms, 12 k-points): 6.9 min on 32 vCPUs (Intel Xeon).", "Our DFT code, DD-RSH-CAM's screened stand-in single point with band energies (56 atoms, 12 k-points, bands at 2 k-points): 8.2 min on 32 vCPUs (Intel Xeon).", "Our DFT code, r²SCAN single point (56 atoms, 12 k-points): 10 s on 16 vCPUs (AMD EPYC).", "Our DFT code, HSE06 single point with band energies (56 atoms, 12 k-points, bands at 2 k-points): 3.8 min on 32 vCPUs (AMD EPYC).", "Our DFT code, r²SCAN single point with band energies (56 atoms, 24 k-points, bands at 4 k-points): 12 s on 16 vCPUs (AMD EPYC).", "Our DFT code, r²SCAN DFPT Γ-point phonons, permittivity and Born charges with their ground state (56 atoms, 12 k-points, further k-points of its own for the field's response): 2.8 min on 16 vCPUs (AMD EPYC).", "pydefect, finite-size charge corrections, 18 runs: 2 to 4 s each on 4 vCPUs (AMD EPYC), summing to 46 s.", "Its runs, timed or not, include those on the perfect crystal, and the semilocal search for the defect's structures."]}}